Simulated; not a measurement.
{"material": "Tl(0001) on ZnO(10−10) (wurtzite structure)", "family": "metal films on oxides and halides", "design": {"metal": "Tl(0001)", "substrate": "ZnO(10-10)"}, "interface": "Tl(0001) on ZnO(10−10) (wurtzite structure)", "metal_structure": "hcp", "model": "A clean film on a clean face, at 0 K. It is strained to a common cell with at least six of its atoms to a layer, and never to a smaller one or a multiple of that, even where the two lattices match, so it usually meets the face at many different sites. The work of adhesion is the work to part them, or twice the metal's surface energy if that is less. The contact angle follows from it by the Young–Dupré equation.", "method": "r²SCAN+rVV10 with PAW at 450 eV, in the DFT code. The learned potential PET-MAD searched for the face's reconstruction and the film's placing, and DFT relaxed the lowest that it found, with the ceramic's lower half held and the film's outer layers rigid. There is no dipole correction. The metal's surface energy is for the film's own strain, by r²SCAN+rVV10, with its own PAW datasets and a smooth cutoff centred on 300 eV. The crystal was strained in the plane as the film is, and its planes' spacing was relaxed. A slab of eight such planes, with one cell in the plane and so no room to reconstruct, was relaxed along its normal, and counted from that crystal. Left free, its planes had moved sideways by under 0.5 Å. With no strain that method gives 0.46 J/m², against 0.47 at 450 eV in the DFT code. Each material's crystal, the ceramic's surface energy and an insulator's band edges were calculated once beforehand, and aren't among this design's timed runs. The crystals and edges are from the DFT code, and a surface energy whose method isn't given above is from the DFT code.", "check_against_measurements": {"summary": "The work of adhesion was compared with published wetting, mostly read at second hand (Harding 1970, Ogino 1973, Li 1992, Gladkikh 2015, and others). Nearly all is of liquid drops, whose works were divided by 0.78, the median ratio of the liquids' measured tensions to the calculated surface energies. On 46 pairs, changes were 0.73 J/m² off, against 0.84 for predicting none, but changes of substrate alone were no better than predicting none, and Fe, Co and Ni on silica came out about 1 J/m² too low. So the least change is supported only for a change of metal. A single contact angle, fitted to all pairs, does better, at 0.60. Pairs that reacted in the laboratory were left out, though some are allowed here, such as Ti on MgO. The angle was not scored, and the height and the barrier are unchecked. Three pairs that were found later, on Y₂O₃ and BaTiO₃, were missed by 0.4 to 0.6 J/m², and leave those figures nearly as they are. Only 16 of the listed crystals were compared, so the rest are unchecked, as are films of Sb, Bi and compounds.", "properties": {"work of adhesion": {"bar": "missed, with an error in a change of 0.73 J/m² where at most 0.45 was allowed, and 73% of signs right where 80% were needed", "least_change_taken_as_resolved": "0.8 J/m²"}}, "failed": {"a work of adhesion's change between two substrates": "an error in a change of 0.68 J/m², against a bar of 0.45 and 0.60 for predicting no change"}}, "caution": "Some of these results are doubtful; see the notes after them.", "work_of_adhesion_J_per_m2": 0.79, "work_to_part_J_per_m2": 0.79, "work_to_part_before_sides_relax_J_per_m2": 0.98, "work_to_part_by_PET_MAD_J_per_m2": 0.59, "given_back_as_sides_relax_J_per_m2": {"film": 0.03, "ceramic": 0.16}, "contact_angle_degrees": 53, "metal_surface_energy_J_per_m2": 0.49, "ceramic_surface_energy_mean_of_both_faces_J_per_m2": 1.3, "first_layer_above_highest_ceramic_atom_angstrom": 2.41, "first_layer_to_nearest_ceramic_atom": {"Tl–Zn": {"least_angstrom": 2.83, "mean_angstrom": 3.05, "film_atoms": 12, "film_atoms_near_the_least": 9, "near_means_within_angstrom": 0.35}, "Tl–O": {"least_angstrom": 2.49, "mean_angstrom": 2.96, "film_atoms": 12, "film_atoms_near_the_least": 7, "near_means_within_angstrom": 0.35}}, "in_the_top_angstrom_of_a_cell_of_the_bare_face": "2 O and 2 Zn", "area_angstrom2": 134.1, "film_principal_strains": [0.0424, 0.0165], "angle_as_laid_between_film_shortest_in_plane_bond_and_face_shortest_repeat_degrees": 13.9, "k_mesh": [3, 2, 1], "electron_barrier_with_HSE06_edges_eV": null, "ceramic_HSE06_gap_on_its_mesh_eV": 2.56, "barrier_range_over_the_middle_atoms_eV": null, "barrier_definition": "The bulk's HSE06 conduction edge, lined up on the electrostatic potential at the slab's middle atoms, less the slab's r²SCAN+rVV10 Fermi level. The range is the span of those atoms' line-ups. That span is between single sites of a thin, relaxed slab, and isn't the mean's error. In 173 test designs the innermost atoms alone moved the mean by at most about 0.25 eV.", "bulk_HSE06_and_r2SCAN_edges_seconds_on_16_CPUs": 14, "structure_relaxed_by_PET_MAD": {"cell_angstrom": [[3.225, 10.391, 0.0], [-12.901, 0.0, 0.0], [0.0, 0.0, 28.223]], "elements": ["Zn", "Zn", "Zn", "Zn", "Zn", "Zn", "Zn", "Zn", "O", "O", "O", "O", "O", "O", "O", "O", "Zn", "Zn", "Zn", "Zn", "Zn", "Zn", "Zn", "Zn", "O", "O", "O", "O", "O", "O", "O", "O", "Zn", "Zn", "Zn", "Zn", "Zn", "Zn", "Zn", "Zn", "O", "O", "O", "O", "O", "O", "O", "O", "Zn", "Zn", "Zn", "Zn", "Zn", "Zn", "Zn", "Zn", "O", "O", "O", "O", "O", "O", "O", "O", "Zn", "Zn", "Zn", "Zn", "Zn", "Zn", "Zn", "Zn", "O", "O", "O", "O", "O", "O", "O", "O", "Zn", "Zn", "Zn", "Zn", "Zn", "Zn", "Zn", "Zn", "O", "O", "O", "O", "O", "O", "O", "O", "Tl", "Tl", "Tl", "Tl", "Tl", "Tl", "Tl", "Tl", "Tl", "Tl", "Tl", "Tl", "Tl", "Tl", "Tl", "Tl", "Tl", "Tl", "Tl", "Tl", "Tl", "Tl", "Tl", "Tl", "Tl", "Tl", "Tl", "Tl", "Tl", "Tl", "Tl", "Tl", "Tl", "Tl", "Tl", "Tl", "Tl", "Tl", "Tl", "Tl", "Tl", "Tl", "Tl", "Tl", "Tl", "Tl", "Tl", "Tl"], "positions_angstrom": [[-6.453, 0.166, 5.77], [-6.453, 5.362, 5.77], [-3.228, 0.166, 5.77], [-3.228, 5.362, 5.77], [-0.003, 0.166, 5.77], [-0.003, 5.362, 5.77], [-9.678, 0.166, 5.77], [-9.678, 5.362, 5.77], [-6.45, 1.986, 5.5], [-6.45, 7.181, 5.5], [-3.225, 1.986, 5.5], [-3.225, 7.181, 5.5], [0.0, 1.986, 5.5], [0.0, 7.181, 5.5], [-9.675, 1.986, 5.5], [-9.675, 7.181, 5.5], [-8.062, 2.583, 6.318], [-8.062, 7.779, 6.318], [-4.837, 2.583, 6.318], [-4.837, 7.779, 6.318], [-1.612, 2.583, 6.318], [-1.612, 7.779, 6.318], [-11.287, 2.583, 6.318], [1.614, 7.779, 6.318], [-8.066, 4.55, 6.381], [-8.066, 9.746, 6.381], [-4.84, 4.55, 6.381], [-4.84, 9.746, 6.381], [-1.615, 4.55, 6.381], [-1.615, 9.746, 6.381], [-11.291, 4.55, 6.381], [1.61, 9.746, 6.381], [-8.063, 0.002, 8.28], [-8.063, 5.197, 8.28], [-4.838, 0.002, 8.28], [-4.838, 5.197, 8.28], [-1.613, 0.002, 8.28], [-1.613, 5.197, 8.28], [-11.288, 0.002, 8.28], [1.612, 5.197, 8.28], [-8.063, 1.973, 8.28], [-8.063, 7.169, 8.28], [-4.838, 1.973, 8.28], [-4.838, 7.169, 8.28], [-1.613, 1.973, 8.28], [-1.613, 7.169, 8.28], [-11.288, 1.973, 8.28], [1.612, 7.169, 8.28], [-6.446, 2.601, 9.158], [-6.452, 7.79, 9.164], [-3.226, 2.605, 9.168], [-3.228, 7.807, 9.153], [-0.008, 2.609, 9.149], [0.003, 7.793, 9.16], [-9.672, 2.615, 9.134], [-9.674, 7.783, 9.169], [-6.451, 4.579, 9.205], [-6.453, 9.765, 9.199], [-3.225, 4.579, 9.198], [-3.225, 9.781, 9.224], [0.002, 4.58, 9.199], [0.001, 9.77, 9.194], [-9.676, 4.585, 9.211], [-9.679, 9.761, 9.183], [-3.224, 10.394, 11.131], [-6.455, 5.209, 11.087], [0.011, 10.43, 11.054], [-3.215, 5.203, 11.078], [3.171, 10.401, 11.039], [0.027, 5.211, 11.083], [-6.482, 10.372, 11.084], [-9.685, 5.219, 11.106], [-6.428, 1.98, 11.077], [-6.461, 7.189, 11.098], [-3.215, 2.011, 11.096], [-3.245, 7.187, 11.083], [-0.038, 1.99, 11.081], [0.021, 7.193, 11.089], [-9.668, 1.963, 11.053], [-9.667, 7.194, 11.1], [-8.052, 2.66, 11.847], [-8.067, 7.893, 11.947], [-4.829, 2.669, 11.944], [-4.852, 7.911, 11.893], [-1.614, 2.71, 11.97], [-1.618, 7.889, 11.842], [-11.288, 2.697, 11.756], [1.624, 7.903, 11.935], [-8.064, 4.566, 11.971], [-8.118, 9.814, 11.98], [-4.835, 4.592, 11.972], [-4.861, 9.815, 12.015], [-1.598, 4.632, 11.985], [-1.582, 9.789, 11.999], [-11.283, 4.577, 11.986], [1.592, 9.816, 12.033], [-13.13, 9.83, 14.199], [-12.004, 13.056, 14.76], [-15.503, 12.422, 14.658], [-18.62, 11.202, 14.233], [-9.354, 10.523, 14.139], [-10.891, 16.3, 14.186], [-14.409, 15.69, 14.32], [-17.984, 15.067, 14.43], [-8.438, 14.006, 14.582], [-16.419, 8.551, 14.627], [-16.689, 18.249, 14.715], [-7.527, 17.434, 14.659], [-10.962, 9.306, 17.187], [-9.933, 12.636, 17.336], [-13.474, 11.812, 17.352], [-16.8, 10.833, 17.239], [-20.332, 10.162, 17.178], [-8.834, 16.04, 17.293], [-12.363, 15.347, 17.201], [-15.883, 14.502, 17.254], [-19.235, 13.454, 17.245], [-11.074, 18.661, 17.225], [-14.774, 17.874, 17.374], [-18.326, 17.084, 17.338], [-13.064, 9.746, 19.964], [-11.989, 13.21, 19.964], [-15.483, 12.344, 19.964], [-18.977, 11.478, 19.964], [-9.57, 10.612, 19.964], [-10.914, 16.673, 19.964], [-14.408, 15.807, 19.964], [-17.902, 14.941, 19.964], [-8.495, 14.075, 19.964], [-16.558, 8.88, 19.964], [-16.827, 18.405, 19.964], [-7.42, 17.539, 19.964], [-11.093, 9.168, 22.723], [-10.018, 12.632, 22.723], [-13.512, 11.766, 22.723], [-17.006, 10.9, 22.723], [-20.5, 10.034, 22.723], [-8.943, 16.096, 22.723], [-12.437, 15.23, 22.723], [-15.931, 14.364, 22.723], [-19.425, 13.498, 22.723], [-11.362, 18.694, 22.723], [-14.856, 17.828, 22.723], [-18.35, 16.962, 22.723]]}, "structure_relaxed_by_DFT": {"cell_angstrom": [[3.225, 10.391, 0.0], [-12.901, 0.0, 0.0], [0.0, 0.0, 28.223]], "elements": ["Zn", "Zn", "Zn", "Zn", "Zn", "Zn", "Zn", "Zn", "O", "O", "O", "O", "O", "O", "O", "O", "Zn", "Zn", "Zn", "Zn", "Zn", "Zn", "Zn", "Zn", "O", "O", "O", "O", "O", "O", "O", "O", "Zn", "Zn", "Zn", "Zn", "Zn", "Zn", "Zn", "Zn", "O", "O", "O", "O", "O", "O", "O", "O", "Zn", "Zn", "Zn", "Zn", "Zn", "Zn", "Zn", "Zn", "O", "O", "O", "O", "O", "O", "O", "O", "Zn", "Zn", "Zn", "Zn", "Zn", "Zn", "Zn", "Zn", "O", "O", "O", "O", "O", "O", "O", "O", "Zn", "Zn", "Zn", "Zn", "Zn", "Zn", "Zn", "Zn", "O", "O", "O", "O", "O", "O", "O", "O", "Tl", "Tl", "Tl", "Tl", "Tl", "Tl", "Tl", "Tl", "Tl", "Tl", "Tl", "Tl", "Tl", "Tl", "Tl", "Tl", "Tl", "Tl", "Tl", "Tl", "Tl", "Tl", "Tl", "Tl", "Tl", "Tl", "Tl", "Tl", "Tl", "Tl", "Tl", "Tl", "Tl", "Tl", "Tl", "Tl", "Tl", "Tl", "Tl", "Tl", "Tl", "Tl", "Tl", "Tl", "Tl", "Tl", "Tl", "Tl"], "positions_angstrom": [[-6.453, 0.166, 5.77], [-6.453, 5.362, 5.77], [-3.228, 0.166, 5.77], [-3.228, 5.362, 5.77], [-0.003, 0.166, 5.77], [-0.003, 5.362, 5.77], [-9.678, 0.166, 5.77], [-9.678, 5.362, 5.77], [-6.45, 1.986, 5.5], [-6.45, 7.181, 5.5], [-3.225, 1.986, 5.5], [-3.225, 7.181, 5.5], [0.0, 1.986, 5.5], [0.0, 7.181, 5.5], [-9.675, 1.986, 5.5], [-9.675, 7.181, 5.5], [-8.062, 2.583, 6.318], [-8.062, 7.779, 6.318], [-4.837, 2.583, 6.318], [-4.837, 7.779, 6.318], [-1.612, 2.583, 6.318], [-1.612, 7.779, 6.318], [-11.287, 2.583, 6.318], [1.614, 7.779, 6.318], [-8.066, 4.55, 6.381], [-8.066, 9.746, 6.381], [-4.84, 4.55, 6.381], [-4.84, 9.746, 6.381], [-1.615, 4.55, 6.381], [-1.615, 9.746, 6.381], [-11.291, 4.55, 6.381], [1.61, 9.746, 6.381], [-8.063, 0.002, 8.28], [-8.063, 5.197, 8.28], [-4.838, 0.002, 8.28], [-4.838, 5.197, 8.28], [-1.613, 0.002, 8.28], [-1.613, 5.197, 8.28], [-11.288, 0.002, 8.28], [1.612, 5.197, 8.28], [-8.063, 1.973, 8.28], [-8.063, 7.169, 8.28], [-4.838, 1.973, 8.28], [-4.838, 7.169, 8.28], [-1.613, 1.973, 8.28], [-1.613, 7.169, 8.28], [-11.288, 1.973, 8.28], [1.612, 7.169, 8.28], [-6.45, 2.589, 9.184], [-6.451, 7.78, 9.18], [-3.228, 2.596, 9.179], [-3.223, 7.799, 9.184], [-0.004, 2.6, 9.169], [-0.0, 7.785, 9.187], [-9.67, 2.606, 9.166], [-9.676, 7.773, 9.186], [-6.451, 4.567, 9.179], [-6.453, 9.754, 9.174], [-3.224, 4.569, 9.177], [-3.225, 9.772, 9.202], [0.0, 4.569, 9.176], [0.0, 9.76, 9.169], [-9.676, 4.577, 9.185], [-9.679, 9.75, 9.16], [-3.217, 10.362, 11.136], [-6.458, 5.181, 11.083], [-0.012, 10.383, 11.056], [-3.215, 5.197, 11.072], [3.165, 10.374, 11.035], [0.024, 5.195, 11.076], [-6.473, 10.363, 11.07], [-9.68, 5.187, 11.102], [-6.441, 1.949, 11.068], [-6.458, 7.162, 11.087], [-3.231, 1.97, 11.075], [-3.236, 7.176, 11.088], [-0.034, 1.966, 11.07], [0.008, 7.171, 11.08], [-9.672, 1.952, 11.051], [-9.666, 7.165, 11.087], [-8.054, 2.604, 11.924], [-8.069, 7.892, 11.913], [-4.837, 2.645, 11.932], [-4.853, 7.88, 11.908], [-1.628, 2.686, 11.916], [-1.613, 7.833, 11.964], [-11.291, 2.646, 11.829], [1.616, 7.857, 11.947], [-8.064, 4.522, 11.933], [-8.114, 9.8, 11.935], [-4.831, 4.559, 11.931], [-4.865, 9.784, 11.988], [-1.599, 4.596, 11.951], [-1.589, 9.746, 11.995], [-11.286, 4.55, 11.955], [1.585, 9.771, 11.979], [-12.959, 9.78, 14.243], [-12.069, 13.093, 14.663], [-15.551, 12.27, 14.495], [-18.729, 11.247, 14.211], [-9.305, 10.607, 14.174], [-10.935, 16.311, 14.174], [-14.392, 15.73, 14.298], [-17.894, 14.995, 14.418], [-8.41, 14.154, 14.526], [-16.368, 8.746, 14.546], [-16.641, 18.334, 14.586], [-7.343, 17.422, 14.56], [-11.02, 9.234, 17.034], [-9.973, 12.597, 17.142], [-13.507, 11.746, 17.176], [-16.919, 10.875, 17.131], [-20.406, 10.087, 17.061], [-8.876, 16.101, 17.138], [-12.381, 15.249, 17.094], [-15.893, 14.374, 17.085], [-19.346, 13.428, 17.106], [-11.206, 18.624, 17.101], [-14.784, 17.816, 17.176], [-18.283, 17.02, 17.168], [-13.03, 9.751, 19.668], [-11.955, 13.215, 19.668], [-15.449, 12.349, 19.668], [-18.943, 11.483, 19.668], [-9.536, 10.617, 19.668], [-10.88, 16.678, 19.668], [-14.374, 15.812, 19.668], [-17.868, 14.946, 19.668], [-8.461, 14.081, 19.668], [-16.524, 8.885, 19.668], [-16.793, 18.41, 19.668], [-7.386, 17.544, 19.668], [-11.059, 9.174, 22.427], [-9.984, 12.637, 22.427], [-13.478, 11.771, 22.427], [-16.972, 10.906, 22.427], [-20.466, 10.04, 22.427], [-8.909, 16.101, 22.427], [-12.403, 15.235, 22.427], [-15.897, 14.369, 22.427], [-19.391, 13.503, 22.427], [-11.328, 18.699, 22.427], [-14.822, 17.833, 22.427], [-18.316, 16.967, 22.427]]}, "notes_on_the_results": {"warnings": ["To fit the cell, the film's area is enlarged by over 5%. The metal's surface energy is that strained film's. The comparison with measurements used unstrained ones, so it doesn't test this one.", "The work to part, the contact angle and any cap on the work of adhesion are the strained film's too. A thick film or a drop would shed the strain, and its values would need a less strained cell."], "why_null": "Values of electron_barrier_with_HSE06_edges_eV and barrier_range_over_the_middle_atoms_eV that aren't known to be sound are left out."}, "run_times": ["search of a film's placings with PET-MAD (144 atoms): 75 s on 16 vCPUs (AMD EPYC).", "r²SCAN+rVV10 relaxation of a slab, 5 runs (48 to 144 atoms): 61 to 247 s each on 16 vCPUs (AMD EPYC).", "r²SCAN+rVV10 levels of a slab (144 atoms): 116 s on 16 vCPUs (AMD EPYC).", "r²SCAN+rVV10 relaxation of a metal's crystal and slab, 4 runs (2 to 8 atoms): 9 to 30 s each on 16 vCPUs (AMD EPYC, Intel Xeon)."]}